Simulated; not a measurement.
{"formula": "CuAuAl2S4", "space_group": "I-42m", "property": "Mössbauer parameters", "of": {"nucleus": "197Au"}, "method": {"name": "r²SCAN", "program": "dft", "known_error": "Those of linear gold(I) were 11 to 38% too small, and those of square-planar gold(III) up to 1.9 mm/s off, most of all where the measured one is near zero."}, "notes": ["Spin–orbit coupling is left out, which can move the gradients at and beside Au. In our tests it moved some heavy elements' by next to nothing, and Bi's in Bi₂Se₃ by over half.", "The line was fitted to shifts from −1.47 to +2.45 mm/s, so one outside that range may be further off.", "The remaining notes are on the crystal's structure and ground state.", "r²SCAN puts Cu's and Ag's filled d levels too high, so such a compound's gap is typically 0.6 to 1.1 eV too narrow, and can close."], "values": {"sites": {"Au": {"isomer_shift_mm_per_s": null, "quadrupole_splitting_mm_per_s": -0.71, "Vzz_1e21_V_per_m2": -6.65, "asymmetry": 0, "Vzz_axis": "along c"}}}, "structure": {"cell": {"a": 5.324, "c": 11.023}, "sites": [["Cu", "2a", 0, 0, 0], ["Au", "2b", 0, 0, 0.5], ["Al", "4d", 0, 0.5, 0.25], ["S", "8i", 0.234, 0.234, 0.1338]], "relaxed_in": "r²SCAN", "starting_structure": "a calculated one from the Alexandria database"}, "ground_state": {"method": "r²SCAN", "program": "dft", "energy_above_hull_meV_per_atom": 99, "magnetic_order": "none"}, "notes_on_the_results": {"notes": ["The parameters are for atoms at rest. Velocities are for the γ ray of 77.3 keV. The splitting has the sign of eQVzz, for the ground level's tabulated quadrupole moment Q of +547 mb (Stone, IAEA, INDC(NDS)-0833, 2021).", "At Au the isomer shift comes out as −2.75 mm/s.", "By Löwdin's projections in the DFT code, Au's d orbitals hold 9.80 electrons, and dxy + dx²−y² − (dxz + dyz)/2 − dz² is −0.01, with z along the axis of Vzz. These counts move charge from anions to cations, so they compare only between sites with like neighbours, and to about 0.03 electron. A positive imbalance makes Vzz more positive, but uneven p orbitals, which aren't counted, often outweigh it.", "The isomer shift is against a source in Pt, from the density at the nucleus by a straight line that is fitted to the measured shifts of 12 sites. It misses those by nearly a fifth of their range, so the shift isn't given as a value."]}, "run_times": {"this_property": ["r²SCAN single point with electric field gradients (8 atoms, 245 k-points): 28 s on 4 vCPUs (Intel Xeon).", "r²SCAN single point (8 atoms, 245 k-points): 11 s on 4 vCPUs (AMD EPYC).", "Together these used 2.6 vCPU-minutes."]}}